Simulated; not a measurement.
{"formula": "Ga3AlO6", "space_group": "P-1", "property": "point defect", "of": {"defect": "Ga on Al's site"}, "method": {"name": "DD-RSH-CAM supercell at one k-point, with the atoms held where r²SCAN left them after a search in PBEsol, and corrected for its size", "program": "VASP 6.6.1, with our DFT code for the band gap and the permittivities, and pydefect 0.10.1 for the correction", "known_error": "This sort of defect wasn't checked systematically, but donors' levels deeper than 0.1 eV were 0.4 eV from measured ones on average, and anion vacancies' 0.2 eV."}, "notes": ["Charges from +2 to −2 were calculated, in a supercell of 100 atoms whose images lie 10.4 Å apart. There, at one mean-value k-point, away from Γ, VASP relaxed 14 defect structures with PBEsol, and then, with r²SCAN, the best at each charge that the defect held. A relaxation stops, often at its first step in the second functional, once it is predicted to gain under 4 meV more in the first or 8 meV in the second, and that gain is counted. One that runs out of steps may have up to 50 meV left. The size correction (after Kumagai and Oba) uses a static permittivity of 9.2 to 11.9 by axis.", "An electron that might trap itself beside it wasn't sought. Only the nearest neighbours are listed, so longer bonds may be left out.", "In our tests on nine oxides of Zn, Cd or main-group metals, DD-RSH-CAM's gap was always wider than the measured one, by 0.7 eV on average. So this gap may be too wide, and levels may lie nearer one edge or both than is given.", "The remaining notes are on the crystal's structure and ground state.", "The gap in r²SCAN is typically 20 to 30% too narrow, by our tests."], "caution": "Some of these results are doubtful; see the notes after them.", "values": {"host_band_gap_eV": 6.29, "stable_charges": null, "transition_levels": [{"charges": "+1/0", "above_valence_band_eV": null, "below_conduction_band_eV": null}]}, "structure": {"cell": {"a": 6.001, "b": 6.244, "c": 6.498, "alpha": 71.31, "beta": 62.51, "gamma": 76.06}, "sites": [["Ga", "2i", 0.0764, 0.3186, 0.1892], ["Ga", "2i", 0.1054, 0.1787, 0.7049], ["Ga", "2i", 0.401, 0.8149, 0.2957], ["Al", "2i", 0.4206, 0.6808, 0.8207], ["O", "2i", 0.0618, 0.6551, 0.0613], ["O", "2i", 0.1294, 0.9929, 0.248], ["O", "2i", 0.2335, 0.3286, 0.3884], ["O", "2i", 0.2851, 0.6709, 0.6145], ["O", "2i", 0.3706, 0.998, 0.7633], ["O", "2i", 0.4497, 0.352, 0.9365]], "relaxed_in": "r²SCAN", "starting_structure": "an ordered model of a disordered alloy, made by putting other elements into a structure from the Materials Project or the Crystallography Open Database and relaxing it with the learned potential PET-OMat"}, "ground_state": {"method": "r²SCAN", "program": "our DFT code", "energy_above_hull_meV_per_atom": 3, "magnetic_order": "none"}, "notes_on_the_results": {"notes": ["VASP then ran DD-RSH-CAM on three of the defect's structures and on the perfect cell, with the atoms held. Those are the states that were stable in r²SCAN or might become so, and the hybrid hasn't tested any other charge. The valence-band top is the perfect cell's highest level, moved by r²SCAN's step from its k-point to the true top, and the gap of 6.3 eV is DD-RSH-CAM's by our DFT code. DD-RSH-CAM's share of exact exchange falls from 100% at short range to 28% at long range, which is the inverse of the crystal's electronic permittivity, and is half way between at 0.3 Å.", "The study in r²SCAN has these doubts. A hole traps itself beside it by 0.67 eV, and in the perfect crystal by 0.68 eV, so the defect hardly binds it, and the energy and levels at a charge of +1 aren't counted. The hybrid ran only on its structures, so a level beside a charge of +1 isn't settled here either.", "As the Fermi level rises through the gap, the defect's charge seems to go from +1 to 0. (+1/0) isn't settled, and came out 1.28 eV above the valence-band top and 5.01 eV below the conduction-band bottom. No negative state was found to be stable in the gap.", "Counting from the valence-band top, the study from r²SCAN's energies, in HSE06's gap of 4.6 eV, has (+1/0) at 0.67 eV. That puts (+1/0) 3.96 eV below HSE06's conduction-band bottom. That study's energy at a charge of +1 isn't plain r²SCAN's, whose self-interaction tends to spread a carrier. The trapped hole's energy is taken from its orbital, as calculated in the same structure without that carrier. Not all of that study's levels are settled.", "At a charge of 0, it has 6 O at 1.93 to 2.07 Å, where Al had 6 O at 1.87 to 2.00 Å. At a charge of +1, with one unpaired electron and 87% of the atoms' spin on two O, it has 6 O at 1.93 to 2.06 Å, where Al had 6 O at 1.87 to 2.00 Å.", "At a charge of +2, DD-RSH-CAM leaves a force of 1.5 eV/Å, net of any in the perfect cell, on an atom of a localised state that misses being stable by 0.10 eV, so that state might gain up to some tenths of an eV by relaxing. With self-interaction taken out, the study in r²SCAN traps a hole 0.67 eV from the valence-band top, at a charge of +1. Methods can differ by half an eV or more on such a carrier, even on one structure."]}, "run_times": {"this_property": ["Our DFT code, r²SCAN DFPT permittivity and Born charges with their ground state (20 atoms, 48 k-points, further k-points of its own for the field's response): 1.7 min on 4 vCPUs (Intel Xeon Platinum 8259CL).", "Our DFT code, RPA@r²SCAN dielectric matrix at one q-point with its ground state (20 atoms, 4 k-points, 848 empty bands, 150 eV screening cutoff): 17 s on 16 vCPUs (AMD EPYC).", "Our DFT code, DD-RSH-CAM single point (20 atoms, 3×3×3 k-mesh): 37 s on 16 vCPUs (AMD EPYC).", "Our DFT code, DD-RSH-CAM's screened stand-in single point with band energies (20 atoms, 3×3×3 k-mesh, bands at 2 k-points): 54 s on 16 vCPUs (AMD EPYC).", "Our DFT code, r²SCAN single point (20 atoms, 48 k-points): 13 s on 4 vCPUs (AMD EPYC).", "Our DFT code, HSE06 single point with band energies (20 atoms, 3×3×3 k-mesh, bands at 2 k-points): 47 s on 16 vCPUs (AMD EPYC).", "Our DFT code, r²SCAN single point with band energies (20 atoms, 100 k-points, bands at 4 k-points): 10 s on 16 vCPUs (AMD EPYC).", "Our DFT code, r²SCAN DFPT Γ-point phonons, permittivity and Born charges with their ground state (20 atoms, 48 k-points, further k-points of its own for the field's response): 53 s on 16 vCPUs (AMD EPYC).", "pydefect, finite-size charge corrections, 23 runs: 2 to 6 s each on 4 vCPUs, summing to 71 s.", "Its runs, timed or not, include those on the perfect crystal, and the semilocal search for the defect's structures."]}}